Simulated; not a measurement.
{"formula": "Ti2RhAu", "space_group": "P4/mmm", "property": "relaxed structure and formation energy", "method": {"name": "r²SCAN", "program": "our DFT code", "known_error": "On alloys and other crystals with few anions or none in our tests, it missed measured formation enthalpies by 0.05 eV per atom and volumes by 1.5% on average. Its competing phases and elements may have used any of our builds. Put on one zero, their energies agreed within 0.13 meV per atom in nine of ten, but about one magnetic run in fifty ended in another state."}, "notes": ["A learned potential took the relaxation's first steps, and DFT finished it. No distortion of lower symmetry was looked for, except any that an order of spins or orbitals brings, so the crystal may be unstable against one.", "The values with spin–orbit coupling rest on a further run, with no atom moved and the spins started along c. All the others leave it out. In our tests on six compounds, our DFT code and VASP differed by 0.01 eV per atom on average in the coupling's effect on the formation energy.", "The hull is built from a list of measured and predicted phases of these elements, in the same method. Most of those were relaxed by a learned potential and then loosely by DFT, which in a few left the potential's cell as it was.", "In our tests the cohesive energies of 22 transition metals missed by 0.4 eV per atom on average, and a compound carries its elements' errors in proportion.", "The states at the Fermi level are averaged over about 0.1 eV.", "The formation energy is relative to ω-Ti (lower in r²SCAN than its usual form), fcc Rh and fcc Au.", "Our list of phases has no other structure of this formula, so none was compared.", "r²SCAN can give a metal moments that are too large, or that the real one lacks, and can choose the wrong order."], "values": {"formation_energy_eV_per_atom": -0.578, "energy_above_hull_meV_per_atom": 68, "cohesive_energy_eV_per_atom": 5.14, "band_gap_eV": 0.0, "states_at_fermi_level_per_eV_per_atom": 0.69, "unenhanced_sommerfeld_coefficient_mJ_per_K2_per_mol_of_atoms": 1.62, "density_g_per_cm3": 10.53, "volume_Å3_per_atom": 15.59, "magnetic_order": "antiferromagnetic", "kind_of_order_is_decided_in_this_method": true, "net_moment_μB_per_formula_unit": 0.0, "formation_energy_with_spin_orbit_eV_per_atom": -0.604, "band_gap_with_spin_orbit_eV": 0.0, "states_at_fermi_level_with_spin_orbit_per_eV_per_atom": 0.69, "dimensions_of_bonding": 3, "is_polar": false, "nearest_neighbours_Å": {"Ti–Au": 2.79, "Ti–Rh": 2.79}, "neighbours": {"Ti": "4 Rh at 2.79 Å, 4 Au at 2.79 Å and 4 Ti at 2.84 Å [cuboctahedron]", "Rh": "8 Ti at 2.79 Å and 4 Au at 2.84 Å [cuboctahedron]", "Au": "8 Ti at 2.79 Å and 4 Rh at 2.84 Å [cuboctahedron]"}, "shortest_distances_of_other_pairs_Å": {"Rh–Rh": 3.87, "Au–Au": 3.87}, "lowest_mixture_of_other_formulas": [{"formula": "TiAu", "space_group": "Pmma", "share_of_atoms": 0.5, "formation_energy_eV_per_atom": -0.478, "structure_is_from": "the Materials Project"}, {"formula": "TiRh", "space_group": "Cmcm", "share_of_atoms": 0.5, "formation_energy_eV_per_atom": -0.814, "structure_is_by_analogy": true}], "energy_above_that_mixture_meV_per_atom": 68}, "structure": {"cell": {"a": 4.013, "c": 3.872}, "sites": [["Ti", "2e", 0, 0.5, 0.5], ["Rh", "1a", 0, 0, 0], ["Au", "1c", 0.5, 0.5, 0]], "relaxed_in": "r²SCAN", "before_relaxation": {"source": "a calculated one from the Alexandria database", "space_group": "P4/mmm", "cell": {"a": 4.02, "c": 3.914}, "sites": [["Ti", "2e", 0, 0.5, 0.5], ["Rh", "1a", 0, 0, 0], ["Au", "1c", 0.5, 0.5, 0]]}}, "run_times": {"relaxation_and_ground_state": ["The learned potential PET-MAD, first guess at the structure, which DFT may not use (4 atoms): 11 s on 4 vCPUs (AMD EPYC).", "Our DFT code, r²SCAN single point, 14 runs: from 5 s (4 atoms, 490 k-points, light settings) to 33 s (16 atoms, 126 k-points, spin-polarised, light settings) on 4 vCPUs (Intel Xeon), summing to 3.8 min.", "Our DFT code, r²SCAN single point, 3 runs (spin-polarised): from 7 s (16 atoms, 126 k-points, light settings) to 80 s (16 atoms, 864 k-points) on 16 vCPUs, summing to 1.9 min.", "Our DFT code, r²SCAN relaxation (4 atoms, 588 k-points, spin-polarised, 6 steps): 20 s on 4 vCPUs (Intel Xeon).", "Our DFT code, r²SCAN relaxation, 5 runs (spin-polarised): from 13 s (4 atoms, 3,380 k-points, 5 steps) to 1.9 min (16 atoms, 864 k-points, 6 steps) on 16 vCPUs (Intel Xeon), summing to 3.8 min.", "Our DFT code, r²SCAN single point, 2 runs (spin-polarised, light settings): 30 s (8 atoms, 294 k-points) and 33 s (4 atoms, 490 k-points) on 4 vCPUs (Intel Xeon).", "Our DFT code, r²SCAN single point with band energies (8 atoms, 1,728 k-points, bands at 160 k-points, spin-polarised): 42 s on 16 vCPUs (Intel Xeon).", "Our DFT code, r²SCAN single point with density of states (8 atoms, 144 k-points, 1,152-point k-mesh for the density of states, spin-polarised): 6 s on 16 vCPUs (AMD EPYC).", "Our DFT code, r²SCAN+SOC single point with density of states (8 atoms, 144 k-points, 1,152-point k-mesh for the density of states): 21 s on 16 vCPUs (Intel Xeon).", "Together these used 2.2 vCPU-hours."]}}